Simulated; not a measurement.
{"formula": "SrCrTeO6", "space_group": "P312", "property": "phonon spectrum", "method": {"name": "harmonic phonons by finite displacements in r²SCAN", "program": "The DFT code for the forces and phonopy 4.13 for the dynamical matrices, with our own scripts for the force constants, their interpolation and the sums", "known_error": "In our tests of r²SCAN on magnetic insulators, mostly with a U, the highest optical frequency at Γ, without any longitudinal shift, was typically 1% from the measured one and at worst 35% (17 crystals), and the entropy, which lacks the spins' part, up to 22% too low (4). Those tests had phonopy's usual interpolation, and not this one, which hasn't been tested against measurement. It's least sure for the softest sound waves, which it can make too stiff or too soft, and so for the displacements, above all in layers, chains or molecules."}, "notes": ["The force constants are from frozen waves at 6 distinct wavevectors, on a superlattice that is at least 10 Å across.", "In its magnetic state the force constants repeat in a cell 2 times the primitive one, in which modes are counted.", "The LO–TO splitting is from Born charges and ε∞ found by perturbation theory with PBEsol+U, on the crystal as relaxed in PBEsol+U, with a U of 2.8 eV on Cr, so the longitudinal modes and the highest frequency are less sure than the rest.", "The modes are counted in a larger cell than the crystal's primitive one, and each wave holds several of the crystal's own. So Γ, the zone's boundary and a wave that doubles the cell are here the larger cell's, and no frequency counts as the crystal's value at one of those.", "The sums over the modes are given whether or not the crystal survives to each temperature, and leave out anharmonicity, thermal expansion and the spins' part.", "An instability between the calculated wavevectors could be missed, as could a weak one to a uniform strain.", "The Debye temperature is that of a Debye spectrum with the same mean frequency, and can lie far from the usual one, which rests on the sound waves.", "Wavevectors q are in the reciprocal axes of the conventional cell.", "The values leave out spin–orbit coupling.", "The remaining notes are on the crystal's structure and ground state.", "r²SCAN can choose the wrong magnetic order, or give one to a crystal that really has none."], "caution": "The crystal's structure or ground state is in some doubt; see the notes after the results.", "values": {"has_imaginary_modes": false, "highest_frequency_cm-1": 741, "dispersion_in_the_larger_cell_cm-1": {"(ζ, 0, 0)": {"ζ = 0": [0, 0, 0, 56, 83, 105, 125, 129, 133, 138, 144, 162, 174, 186, 195, 226, 228, 234, 238, 270, 274, 296, 298, 311, 321, 346, 362, 376, 386, 390, 424, 441, 472, 492, 503, 512, 532, 546, 551, 583, 592, 612, 615, 625, 653, 659, 664, 671, 690, 693, 699, 702, 724, 737], "ζ = 1/4*": [40, 70, 73, 89, 105, 111, 115, 120, 133, 140, 142, 155, 174, 192, 205, 217, 222, 231, 251, 258, 270, 284, 308, 313, 332, 340, 353, 370, 381, 392, 433, 452, 473, 487, 502, 512, 538, 546, 550, 575, 591, 614, 617, 623, 651, 657, 666, 672, 690, 692, 697, 706, 723, 737], "ζ = 1/2": [55, 60, 73, 87, 105, 110, 122, 132, 136, 141, 153, 158, 183, 192, 216, 218, 228, 235, 257, 262, 272, 276, 298, 300, 311, 313, 374, 375, 382, 389, 444, 458, 479, 485, 503, 504, 534, 549, 559, 562, 594, 613, 615, 622, 649, 658, 666, 672, 689, 690, 696, 708, 724, 737]}, "(ζ, ζ, 0)": {"ζ = 0": [0, 0, 0, 56, 83, 105, 124, 128, 134, 137, 144, 162, 173, 192, 195, 225, 228, 234, 238, 270, 274, 296, 298, 311, 324, 343, 365, 374, 386, 390, 422, 456, 472, 483, 505, 510, 541, 546, 553, 579, 594, 611, 615, 622, 651, 659, 664, 668, 690, 692, 699, 705, 723, 734], "ζ = 1/3*": [72, 79, 86, 92, 105, 110, 115, 127, 132, 134, 141, 168, 174, 197, 209, 212, 223, 228, 255, 262, 268, 275, 305, 326, 332, 335, 347, 373, 383, 387, 442, 445, 470, 486, 502, 519, 531, 533, 554, 577, 593, 608, 609, 624, 645, 658, 662, 681, 688, 694, 697, 713, 727, 729], "ζ = 1/2": [55, 60, 73, 87, 105, 110, 122, 132, 136, 141, 153, 158, 183, 192, 216, 218, 228, 235, 257, 262, 272, 276, 298, 300, 311, 313, 374, 375, 382, 389, 444, 458, 479, 485, 503, 504, 534, 549, 559, 562, 594, 613, 615, 622, 649, 658, 666, 672, 689, 690, 696, 708, 724, 737]}, "(0, 0, ζ)": {"ζ = 0": [0, 0, 0, 56, 83, 105, 124, 125, 133, 134, 162, 171, 182, 183, 195, 224, 228, 234, 238, 273, 280, 297, 297, 311, 319, 326, 360, 373, 386, 390, 423, 428, 471, 472, 495, 509, 514, 546, 550, 557, 585, 603, 612, 621, 650, 653, 659, 684, 691, 695, 701, 721, 724, 731], "ζ = 1/4*": [42, 43, 67, 71, 82, 95, 116, 119, 128, 140, 152, 177, 182, 186, 199, 217, 226, 238, 241, 272, 277, 293, 297, 309, 323, 330, 360, 374, 386, 387, 426, 435, 472, 472, 494, 509, 515, 540, 555, 561, 578, 609, 614, 628, 646, 652, 658, 684, 691, 695, 701, 720, 724, 738], "ζ = 1/2": [63, 67, 69, 85, 98, 105, 106, 108, 118, 141, 147, 173, 187, 187, 201, 212, 225, 240, 246, 270, 275, 287, 297, 307, 325, 331, 361, 374, 384, 385, 433, 438, 473, 473, 494, 510, 510, 536, 558, 566, 575, 606, 618, 636, 640, 651, 658, 685, 688, 696, 705, 717, 725, 741]}}, "density_of_states": {"bin_width_cm-1": 40, "percent_of_modes": [0, 5, 8, 7, 5, 7, 6, 5, 4, 7, 1, 5, 5, 5, 4, 6, 7, 8, 4]}, "mean_frequency_cm-1": 385, "mean_frequency_by_element_cm-1": {"Sr": 124, "Cr": 339, "Te": 245, "O": 459}, "debye_temperature_of_the_mean_frequency_K": 739, "widest_gap_cm-1": 28, "branch_groups": [{"branches": 30, "range_cm-1": [0, 393], "kinetic_energy_percent": {"O": 48, "Sr": 20, "Te": 17, "Cr": 15}}, {"branches": 24, "range_cm-1": [421, 741], "kinetic_energy_percent": {"O": 90}}], "zero_point_energy_meV_per_atom": 71.6, "vibrational_free_energy_meV_per_atom": {"50 K": 71, "100 K": 70, "200 K": 61, "298 K": 45, "600 K": -38, "1000 K": -204}, "vibrational_entropy_J_per_K_mol_atoms": {"50 K": 1.4, "100 K": 4.9, "200 K": 12.3, "298 K": 18.8, "600 K": 33.4, "1000 K": 45.4}, "isochoric_heat_capacity_J_per_K_mol_atoms": {"50 K": 3.0, "100 K": 7.4, "200 K": 14.2, "298 K": 18.3, "600 K": 22.8, "1000 K": 24.1}, "isochoric_specific_heat_at_298_K_J_per_g_K": 0.453, "mean_on_site_force_constant_N_per_m": {"Sr": 94, "Cr": 443, "Te": 723, "O": 234}, "rms_displacement_along_one_axis_at_298_K_Å": {"Sr": 0.09, "Cr": 0.072, "Te": 0.068, "O": 0.09}, "rms_displacement_along_one_axis_at_0_K_Å": {"Sr": 0.042, "Cr": 0.038, "Te": 0.031, "O": 0.056}, "rms_displacement_by_axis_at_298_K_Å": {"Sr": {"c": 0.077, "perpendicular to c": 0.096}, "Cr": {"c": 0.083, "perpendicular to c": 0.066}, "Te": {"c": 0.078, "perpendicular to c": 0.063}, "O": {"c": 0.093, "perpendicular to c": 0.088}}}, "structure": {"cell": {"a": 5.118, "c": 5.395}, "sites": [["Sr", "1a", 0, 0, 0], ["Cr", "1d", "1/3", "2/3", 0.5], ["Te", "1f", "2/3", "1/3", 0.5], ["O", "6l", 0.002, 0.3846, 0.7002]], "relaxed_in": "r²SCAN", "starting_structure": "a calculated one, made by putting other elements into a structure from the Materials Project or the Crystallography Open Database and relaxing it with the learned potential PET-OMat"}, "ground_state": {"method": "r²SCAN", "program": "dft", "energy_above_hull_meV_per_atom": 13, "magnetic_order": "antiferromagnetic"}, "notes_on_the_results": {"notes": ["For the interpolation, each force constant, apart from the dipoles' part, which is summed by Ewald's method, is shared among its pair's periodic images, with weights that fall as the seventh power of their distance, and the shares are then adjusted to meet Born and Huang's conditions of rotational invariance and zero stress. That leaves the modes at the superlattice's own wavevectors as they were calculated.", "At Γ the optical modes are at 56, 83, 105, 123, 125, 133, 134, 144, 162, 172, 183, 195, 224, 228, 233, 238, 270, 273, 296, 297, 311, 319, 326, 360, 372, 386, 390, 421, 428, 469, 472, 495, 509, 514, 545, 546, 557, 585, 595, 612, 617, 650, 653, 659, 665, 690, 691, 695, 701, 722 and 724 cm⁻¹. That is without the field of a longitudinal wave, with which the highest is 739 cm⁻¹.", "On the zone's boundary, where a wave doubles the cell, the lowest mode at each point is 55 cm⁻¹ at q = (1/2, 0, 0), 60 cm⁻¹ at q = (1/4, 0, 1/4), 63 cm⁻¹ at q = (0, 0, 1/2), 65 cm⁻¹ at q = (1/4, 1/4, 1/4) and 80 cm⁻¹ at q = (1/2, −1/4, 1/4). The softest has 46% of its kinetic energy on Sr, 24% on Te and 21% on O, and moves the atoms mostly perpendicular to c. Sr moves furthest.", "The forces are those of its calculated antiferromagnetic order at 0 K.", "The dispersion's lines are in the reciprocal axes of the conventional cell, and run from Γ up to the wave that doubles the cell in which modes are counted, so each point also has the modes that are folded onto it. A point with * is interpolated, which is least sure for the lowest branches, and can make a real mode imaginary, or an imaginary one real. At ζ = 0 the longitudinal modes have their shift for that direction. The moments make some equivalent directions unlike. Each line is only one of those, and its indices don't say which.", "The remaining notes are on the crystal's structure and ground state.", "In its magnetic order, a distortion strains the crystal by up to 1.2% and shifts atoms by up to 0.08 Å, which is averaged out in the structure that is given.", "Without a U, the gap in r²SCAN of a compound with moments on an open d shell can be several times too narrow."]}, "run_times": {"this_property": ["r²SCAN single point, 247 runs (spin-polarised): from 58 s (36 atoms, 128 k-points) to 6.0 min (72 atoms, 64 k-points) on 16 vCPUs, summing to 9.1 h.", "PBEsol+U single point, 2 runs (36 atoms, 18 k-points, spin-polarised): 24 to 42 s each on 4 vCPUs.", "PBEsol+U single point (36 atoms, 98 k-points, spin-polarised): 61 s on 16 vCPUs (Intel Xeon).", "PBEsol+U search for the lowest filling of the orbitals (36 atoms, 9 k-points, spin-polarised, light settings): 1.9 min on 16 vCPUs (AMD EPYC).", "PBEsol+U relaxation (36 atoms, 18 k-points, spin-polarised, 8 steps): 29 s on 16 vCPUs (AMD EPYC).", "PBEsol+U single point with band energies (36 atoms, 98 k-points, bands at 43 k-points, spin-polarised): 1.7 min on 16 vCPUs (Intel Xeon).", "PBEsol+U single point with band energies, 2 runs (36 atoms, 98 k-points, spin-polarised): 5 s (bands at 17 k-points) and 5 s (bands at 41 k-points) on one H100 GPU.", "PBEsol+U DFPT permittivity and Born charges with their ground state (36 atoms, 63 k-points, 128-point k-mesh for the field's response in a reduced basis, spin-polarised): 12 min on 32 vCPUs (AMD EPYC).", "phonopy, phonon spectrum and thermal properties from given force constants (18 atoms): 5 s on 4 vCPUs (AMD EPYC).", "phonopy, phonon spectrum and thermal properties from given force constants (18 atoms): 51 s on 1 vCPU (Intel Xeon).", "phonopy, phonon density of states from given force constants (18 atoms): 17 s on 1 vCPU (Intel Xeon).", "phonopy, phonon dispersion from given force constants (18 atoms): 1 s on 1 vCPU (Intel Xeon).", "Together these used 153 vCPU-hours and 10 s of an H100."]}}